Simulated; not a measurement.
{"formula": "LaRh2Al9", "space_group": "I4_1/amd", "property": "orbital make-up of the electronic states", "method": {"name": "r²SCAN, with Löwdin's projections of the states", "program": "our DFT code", "known_error": "In our tests on 61 crystals, our DFT code and VASP agreed within 0.05 eV on a centre and 1 point on a share nine times in ten, but another choice of orbitals often changes a share by 10 to 60% of itself, and typically moves a centre by 0.1 eV, or by 0.3 for an early metal's d and 0.7 for a metal's p."}, "notes": ["Our DFT code projects the states on free atoms' orbitals, made orthogonal by Löwdin's method, and our own script averages over energy, so counts and shares are approximate.", "A shell's centre is the mean energy of the middle 80% of its filled states, over all its element's atoms, and its marks are the means around their 10% and 90% points. Its count includes its share of the bonds, so a formally empty shell has one too.", "Energies are from the Fermi level, and states are counted down to −12 eV, or −17 for La 5d and Al 3p. A shell may have gaps between its marks, so its centre is a mean and needn't be a level. Weight in a distant band can pull a mark far out, and the centre too.", "Densities of states are of both spins, and are converged to about 5%, except beside narrow peaks and in dips. Those at the Fermi level are averaged over about 0.1 eV, so beside a steep edge they take in its tail.", "The rest of the states lies in shells that aren't named, such as most elements' outer s, or in no orbital, as between the atoms. Most metals' empty p shells aren't projected on, so their neighbours' counts and shares take in part of that weight.", "The d shell of La is wide enough to take in part of the neighbours' states, so its weight in the filled states and at the Fermi level can be too high.", "The f shell of La is empty in the free atom, so its count is mixed in from other states, and its weight in the filled states and at the Fermi level depends much on the projection."], "values": {"filled_shells": {"La 5d": {"electrons_per_atom": 2.4, "centre_eV": -2.66, "lower_mark_eV": -6.6, "upper_mark_eV": -0.4}, "La 4f": {"electrons_per_atom": 0.2, "centre_eV": -1.5, "lower_mark_eV": -4.6, "upper_mark_eV": -0.1}, "Rh 4d": {"electrons_per_atom": 8.5, "centre_eV": -3.52, "lower_mark_eV": -5.5, "upper_mark_eV": -1.7}, "Al 3p": {"electrons_per_atom": 2.1, "centre_eV": -4.21, "lower_mark_eV": -8.4, "upper_mark_eV": -1.0}}, "states_at_the_fermi_level_per_eV_per_atom": 0.38, "mean_states_per_eV_per_atom_in_ranges_from_the_fermi_level": {"−1.5 to 0 eV": 0.32, "−0.3 to 0 eV": 0.37, "0 to 0.3 eV": 0.36, "0 to 1.5 eV": 0.44}, "shares_at_the_fermi_level_percent": {"Al 3p": 46, "La 5d": 13, "Rh 4d": 12, "La 4f": 4, "the rest": 25}, "states_at_the_fermi_level_per_eV_per_atom_of_its_element": {"La 5d": 0.61, "La 4f": 0.18, "Rh 4d": 0.28, "Al 3p": 0.23}}, "structure": {"origin_choice": 2, "cell": {"a": 10.691, "c": 7.014}, "sites": [["La", "4a", 0, 0.75, 0.125], ["Rh", "8d", 0, 0, 0.5], ["Al", "4b", 0, 0.25, 0.375], ["Al", "32i", 0.1229, 0.0483, 0.1887]], "relaxed_in": "r²SCAN", "starting_structure": "a calculated one from the Alexandria database"}, "ground_state": {"method": "r²SCAN", "program": "our DFT code", "energy_above_hull_meV_per_atom": 10, "magnetic_order": "none"}, "notes_on_the_results": {"notes": ["Within 1.5 eV of the Fermi level the density of states, per eV and atom and averaged over about 0.1 eV, is highest (0.57) at +1.45 eV. Within 1.5 eV of the Fermi level it is lowest (0.20) at −1.15 eV."]}, "run_times": {"this_property": ["Our DFT code, r²SCAN single point with density of states (24 atoms, 6×6×6 k-mesh, 11×11×11 k-mesh for the density of states): 50 s on 16 vCPUs (AMD EPYC)."]}}